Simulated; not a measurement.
{"formula": "Ti5Cu2Ga5", "space_group": "C2/m", "property": "Bader charges", "method": {"name": "r²SCAN, with Bader's analysis of the density", "program": "our DFT code", "known_error": "In our tests on over 100 crystals, our DFT code's and VASP's mean charges of an element differed by 0.01 e in the median, and by about 0.3 e at most, in perchlorates, where our DFT code's match a calculation with all the electrons."}, "notes": ["Sites are numbered by element in the order of the structure's list, and are given only where an element's atoms differ by 0.05 e or more.", "A Bader charge is not an oxidation state: in a salt it's usually smaller, and in an alloy it also counts how the atoms share the space.", "Our own script averages the atoms' charges, and gives any maximum of the density on a bond between two like atoms of a non-metal or metalloid to those atoms.", "Electrons between the atoms, as in an electride, count as an atom's unless the density has a maximum there.", "The remaining notes are on the crystal's structure and ground state.", "r²SCAN can give a metal moments that are too large, or that the real one lacks, and can choose the wrong order."], "structure": {"cell": {"a": 13.406, "b": 4.099, "c": 8.371, "beta": 127.55}, "sites": [["Ti", "2a", 0, 0, 0], ["Ti", "4i", 0.0978, 0, 0.7831], ["Ti", "4i", 0.1726, 0, 0.5185], ["Cu", "4i", 0.3483, 0, 0.9488], ["Ga", "2d", 0, 0.5, 0.5], ["Ga", "4i", 0.2589, 0, 0.2086], ["Ga", "4i", 0.4356, 0, 0.7403]], "relaxed_in": "r²SCAN", "starting_structure": "a calculated one from the Alexandria database"}, "values": {"mean_charges_e": {"Ti": 1.14, "Cu": -0.73, "Ga": -0.85}, "charges_of_unlike_sites_e": {"Ti1": 1.23, "Ti2": 1.14, "Ti3": 1.09, "Ga1": -0.75, "Ga2": -0.68, "Ga3": -1.06}, "mean_basin_volumes_Å3": {"Ti": 11.8, "Cu": 15.0, "Ga": 18.7}}, "ground_state": {"method": "r²SCAN", "program": "our DFT code", "energy_above_hull_meV_per_atom": 46, "magnetic_order": "antiferromagnetic"}, "run_times": {"this_property": ["Our DFT code, r²SCAN single point with Bader charges (24 atoms, 288 k-points, spin-polarised): 5.0 min on 16 vCPUs (AMD EPYC)."]}}